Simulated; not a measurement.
{"formula": "Pd2TiGe", "space_group": "I4/mmm", "property": "Bader charges", "method": {"name": "r²SCAN, with Bader's analysis of the density", "program": "our DFT code", "known_error": "In our tests on over 100 crystals, our DFT code's and VASP's mean charges of an element differed by 0.01 e in the median, and by about 0.3 e at most, in perchlorates, where our DFT code's match a calculation with all the electrons."}, "notes": ["A Bader charge is not an oxidation state: in a salt it's usually smaller, and in an alloy it also counts how the atoms share the space.", "Our own script averages the atoms' charges, and gives any maximum of the density on a bond between two like atoms of a non-metal or metalloid to those atoms.", "Electrons between the atoms, as in an electride, count as an atom's unless the density has a maximum there."], "values": {"mean_charges_e": {"Pd": -0.56, "Ti": 1.48, "Ge": -0.35}, "mean_basin_volumes_Å3": {"Pd": 16.8, "Ti": 9.8, "Ge": 16.4}}, "structure": {"cell": {"a": 3.917, "c": 7.789}, "sites": [["Pd", "4d", 0, 0.5, 0.25], ["Ti", "2a", 0, 0, 0], ["Ge", "2b", 0, 0, 0.5]], "relaxed_in": "r²SCAN", "starting_structure": "a calculated one from the Alexandria database"}, "ground_state": {"method": "r²SCAN", "program": "our DFT code", "energy_above_hull_meV_per_atom": 81, "magnetic_order": "none"}, "run_times": {"this_property": ["Our DFT code, r²SCAN single point with Bader charges (4 atoms, 3,456 k-points): 37 s on 4 vCPUs (Intel Xeon)."]}}